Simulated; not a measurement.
{"formula": "TlFe(AsO4)2", "space_group": "I-4m2", "property": "band gap", "method": {"name": "HSE06, without phonons or spin–orbit coupling, but for the values that name the coupling", "program": "dft", "known_error": "In our tests on 44 magnetic insulators of 3d metals, HSE06 missed the measured gap, mostly an edge of absorption, by 0.7 eV on average, and was usually too wide."}, "notes": ["Whether the gap is direct is judged in the zone of the magnetic cell, which is twice as large as the crystal's primitive cell and folds its bands.", "Excitations within a partly filled d shell can absorb light far below this gap.", "That is with the moments along c, and is only an estimate, since a magnet's band edges may be other states in the two methods.", "The remaining notes are on the crystal's structure and ground state.", "r²SCAN+U can choose the wrong magnetic order, or give one to a crystal that really has none."], "values": {"band_gap_eV": 3.44, "gap_type": "direct", "least_direct_gap_eV": 3.44, "band_gap_with_spin_orbit_eV": 3.44, "sizes_of_the_largest_moments_within_atomic_spheres_μB": {"Fe": 4.19}}, "structure": {"cell": {"a": 6.809, "c": 6.17}, "sites": [["Tl", "2a", 0, 0, 0], ["Fe", "2c", 0, 0.5, 0.25], ["As", "2b", 0, 0, 0.5], ["As", "2d", 0, 0.5, 0.75], ["O", "8i", 0.1918, 0, 0.6757], ["O", "8i", 0.3222, 0, 0.0596]], "relaxed_in": "r²SCAN+U (U = 2.5 eV on Fe)", "starting_structure": "a calculated one from the Alexandria database"}, "ground_state": {"method": "r²SCAN+U", "program": "dft", "energy_above_hull_meV_per_atom": 91, "band_gap_eV": 2.41, "band_gap_with_spin_orbit_eV": 2.41, "magnetic_order": "antiferromagnetic"}, "notes_on_the_results": {"notes": ["Spin–orbit coupling doesn't change the gap in r²SCAN+U on this structure, and so is taken not to change HSE06's."]}, "run_times": {"this_property": ["HSE06 single point (24 atoms, 32 k-points, spin-polarised): 33 s on 16 vCPUs (Intel Xeon)."]}}